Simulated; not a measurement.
{"formula": "K3PaSe4", "space_group": "Cmmm", "property": "orbital make-up of the electronic states", "method": {"name": "r²SCAN+rVV10, with Löwdin's projections of the states", "program": "our DFT code", "known_error": "In our tests on 61 crystals, our DFT code and VASP agreed within 0.05 eV on a centre and 1 point on a share nine times in ten, but another choice of orbitals often changes a share by 10 to 60% of itself, and typically moves a centre by 0.1 eV, or by 0.3 for an early metal's d and 0.7 for a metal's p."}, "notes": ["Our DFT code projects the states on free atoms' orbitals, made orthogonal by Löwdin's method, and our own script averages over energy, so counts and shares are approximate.", "A shell's centre is the mean energy of the middle 80% of its filled states, over all its element's atoms, and its marks are the means around their 10% and 90% points. Its count includes its share of the bonds, so a formally empty shell has one too.", "Energies are from the valence-band top, and states are counted down to −12 eV, or −17 for K 3p, Pa 6d and Se 4p. A shell may have gaps between its marks, so its centre is a mean and needn't be a level. Weight in a distant band can pull a mark far out, and the centre too.", "In reality the 5f states of Pa are much changed by spin–orbit coupling and by correlation, which are left out, so their figures are only a rough guide.", "The shares of the highest filled and the lowest empty state are means over any states that are degenerate with them. Those within 0.3 eV can differ, since a flatter band nearby can outweigh that state.", "The rest of the states lies in shells that aren't named, such as most elements' outer s, or in no orbital, as between the atoms. Most metals' empty p shells aren't projected on, so their neighbours' counts and shares take in part of that weight.", "The d shell of Pa is wide enough to take in part of the neighbours' states, so its weight in the filled states can be too high.", "These states are calculated without spin–orbit coupling, which would split Se 4p.", "The remaining notes are on the crystal's structure and ground state.", "Few compounds of Pa have been made, so a missing competing phase is likelier than usual.", "The gap in r²SCAN+rVV10 is typically 20 to 30% too narrow, by our tests.", "With spin–orbit coupling a gap in r²SCAN+rVV10 is usually too narrow, so it needn't be nearer the real one than the gap without."], "caution": "The crystal's structure or ground state is in some doubt; see the notes after the results.", "structure": {"cell": {"a": 9.173, "b": 12.664, "c": 4.34}, "sites": [["K", "2a", 0, 0, 0], ["K", "4f", 0.25, 0.25, 0.5], ["Pa", "2b", 0.5, 0, 0], ["Se", "4h", 0.294, 0, 0.5], ["Se", "4i", 0, 0.288, 0]], "relaxed_in": "r²SCAN+rVV10", "starting_structure": "a calculated one from the Open Quantum Materials Database"}, "values": {"filled_shells": {"K 3p": {"electrons_per_atom": 6.0, "centre_eV": -13.1, "lower_mark_eV": -14.0, "upper_mark_eV": -12.4}, "Pa 6d": {"electrons_per_atom": 2.7, "centre_eV": null, "lower_mark_eV": null, "upper_mark_eV": -1.3}, "Pa 5f": {"electrons_per_atom": 1.7, "centre_eV": -0.99, "lower_mark_eV": -2.2, "upper_mark_eV": -0.5}, "Se 4p": {"electrons_per_atom": 4.7, "centre_eV": -1.43, "lower_mark_eV": -2.7, "upper_mark_eV": -0.4}}, "shares_within_0.3_eV_of_the_valence_band_top_percent": {"Se 4p": 94, "Pa 5f": 3, "Pa 6d": 1, "the rest": 2}, "shares_within_0.3_eV_of_the_conduction_band_bottom_percent": {"Pa 5f": 95, "Se 4p": 2, "Pa 6d": 2, "the rest": 1}, "shares_of_the_highest_filled_state_percent": {"Se 4p": 97, "Pa 6d": 1, "the rest": 2}, "shares_of_the_lowest_empty_state_percent": {"Pa 5f": 97, "Se 4p": 1, "the rest": 2}}, "ground_state": {"method": "r²SCAN+rVV10", "program": "our DFT code", "energy_above_hull_meV_per_atom": 34, "magnetic_order": "none"}, "notes_on_the_results": {"notes": ["Part of Pa 6d lies far down, among the s bands, which pull its lower mark down to −11.7 eV, and can pull its centre too, which comes out at −3.45 eV, so neither is given as a value.", "The highest energy at which K 3p holds most of the states is −12.54 eV, and the next band begins 0.25 eV above that.", "The remaining notes are on the crystal's structure and ground state.", "The crystal lies 34 meV per atom above another structure of this formula, one built by analogy with a form of K₃USe₄, in space group P2/c."]}, "run_times": {"this_property": ["Our DFT code, r²SCAN+rVV10 single point with density of states (8 atoms, 96 k-points, 832-point k-mesh for the density of states): 22 s on 16 vCPUs (Intel Xeon)."]}}